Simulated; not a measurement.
{"formula": "Ni4GaGe3", "space_group": "Cm", "property": "orbital make-up of the electronic states", "method": {"name": "r²SCAN, with Löwdin's projections of the states", "program": "our DFT code", "known_error": "In our tests on 61 crystals, our DFT code and VASP agreed within 0.05 eV on a centre and 1 point on a share nine times in ten, but another choice of orbitals often changes a share by 10 to 60% of itself, and typically moves a centre by 0.1 eV, or by 0.3 for an early metal's d and 0.7 for a metal's p."}, "notes": ["Our DFT code projects the states on free atoms' orbitals, made orthogonal by Löwdin's method, and our own script averages over energy, so counts and shares are approximate.", "A shell's centre is the mean energy of the middle 80% of its filled states, over all its element's atoms, and its marks are the means around their 10% and 90% points. Its count includes its share of the bonds, so a formally empty shell has one too.", "Energies are from the Fermi level, and states are counted down to −12 eV, or −17 for Ga 4s, Ga 4p, Ge 4s and Ge 4p. A shell may have gaps between its marks, so its centre is a mean and needn't be a level. Weight in a distant band can pull a mark far out, and the centre too.", "Densities of states are of both spins, and are converged to about 5%, except beside narrow peaks and in dips. Those at the Fermi level are averaged over about 0.1 eV, so beside a steep edge they take in its tail.", "The rest of the states lies in shells that aren't named, such as most elements' outer s, or in no orbital, as between the atoms. Most metals' empty p shells aren't projected on, so their neighbours' counts and shares take in part of that weight."], "caution": "The crystal's structure or ground state is in some doubt; see the notes after the results.", "structure": {"cell": {"a": 11.599, "b": 3.822, "c": 4.865, "beta": 101.68}, "sites": [["Ni", "2a", 0, 0, 0], ["Ni", "2a", -0.0001, 0, 0.5012], ["Ni", "2a", 0.2036, 0, 0.8308], ["Ni", "2a", 0.7912, 0, 0.1696], ["Ga", "2a", 0.4253, 0, 0.206], ["Ge", "2a", 0.1851, 0, 0.3267], ["Ge", "2a", 0.5682, 0, 0.792], ["Ge", "2a", 0.8138, 0, 0.6768]], "relaxed_in": "r²SCAN", "starting_structure": "a calculated one from the Alexandria database"}, "values": {"filled_shells": {"Ni 3d": {"electrons_per_atom": 8.9, "centre_eV": -2.31, "lower_mark_eV": -4.1, "upper_mark_eV": -1.0}, "Ga 4s": {"electrons_per_atom": 1.3, "centre_eV": -7.03, "lower_mark_eV": -10.1, "upper_mark_eV": -3.1}, "Ga 4p": {"electrons_per_atom": 2.3, "centre_eV": -4.26, "lower_mark_eV": -10.0, "upper_mark_eV": -1.0}, "Ge 4s": {"electrons_per_atom": 1.5, "centre_eV": -9.21, "lower_mark_eV": -11.9, "upper_mark_eV": -4.1}, "Ge 4p": {"electrons_per_atom": 2.8, "centre_eV": -4.24, "lower_mark_eV": -8.5, "upper_mark_eV": -1.2}}, "states_at_the_fermi_level_per_eV_per_atom": 0.44, "mean_states_per_eV_per_atom_in_ranges_from_the_fermi_level": {"−1.5 to 0 eV": 0.89, "−0.3 to 0 eV": 0.58, "0 to 0.3 eV": 0.37, "0 to 1.5 eV": 0.32}, "shares_at_the_fermi_level_percent": {"Ni 3d": 60, "Ge 4p": 25, "Ga 4p": 6, "Ge 4s": 4, "Ga 4s": 1, "the rest": 4}, "states_at_the_fermi_level_per_eV_per_atom_of_its_element": {"Ni 3d": 0.53, "Ga 4s": 0.04, "Ga 4p": 0.2, "Ge 4s": 0.047, "Ge 4p": 0.3}}, "ground_state": {"method": "r²SCAN", "program": "our DFT code", "energy_above_hull_meV_per_atom": 26, "magnetic_order": "none"}, "notes_on_the_results": {"notes": ["Within 1.5 eV of the Fermi level the density of states, per eV and atom and averaged over about 0.1 eV, is highest (1.93) at −1.40 eV. Within 1.5 eV of the Fermi level it is lowest (0.27) at +0.65 eV.", "The remaining notes are on the crystal's structure and ground state.", "Another structure of this formula, one from the Materials Project in space group Pmc2_1, lies 5 meV per atom below the crystal."]}, "run_times": {"this_property": ["Our DFT code, r²SCAN single point with density of states (8 atoms, 800 k-points, 4,536-point k-mesh for the density of states): 97 s on 16 vCPUs (AMD EPYC)."]}}